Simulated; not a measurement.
{"formula": "SrIr2Zn9", "space_group": "I4_1/amd", "property": "electric field gradients and quadrupole couplings", "method": {"name": "r²SCAN", "program": "dft", "known_error": "These runs use's own PAW data, which differ from the ground state's."}, "notes": ["The gradients are for atoms at rest. Vzz is the tensor's principal value of largest size. A coupling is the size of eQVzz/h, for the isotope's tabulated quadrupole moment Q (Stone, IAEA, INDC(NDS)-0833, 2021). A site's number counts its element's sites in the structure's order.", "Spin–orbit coupling is left out, which can move the gradients at and beside Ir. In our tests it moved some heavy elements' by next to nothing, and Bi's in Bi₂Se₃ by over half."], "caution": "Some of these results are doubtful; see the notes after them.", "structure": {"origin_choice": 2, "cell": {"a": 10.55, "c": 6.94}, "sites": [["Sr", "4a", 0, 0.75, 0.125], ["Ir", "8d", 0, 0, 0.5], ["Zn", "4b", 0, 0.25, 0.375], ["Zn", "32i", 0.123, 0.0416, 0.1869]], "relaxed_in": "r²SCAN", "starting_structure": "a calculated one from the Alexandria database"}, "values": {"sites": {"Sr": {"Vzz_1e21_V_per_m2": 0.45, "asymmetry": 0.0, "isotope": "87Sr", "quadrupole_coupling_size_MHz": 3.35, "highest_NQR_line_MHz": 0.559}, "Ir": {"Vzz_1e21_V_per_m2": 15.0, "asymmetry": 0.65, "Vzz_axis": "towards a neighbouring Zn", "isotope": "191Ir", "quadrupole_coupling_size_MHz": 295, "highest_NQR_line_MHz": 157}, "Zn1": {"Vzz_1e21_V_per_m2": 5.34, "asymmetry": 0.0, "isotope": "67Zn", "quadrupole_coupling_size_MHz": 15.8, "highest_NQR_line_MHz": 4.73}, "Zn2": {"Vzz_1e21_V_per_m2": -5.76, "asymmetry": 0.91, "isotope": "67Zn", "quadrupole_coupling_size_MHz": 17.0, "highest_NQR_line_MHz": 4.56}}}, "ground_state": {"method": "r²SCAN", "program": "dft", "energy_above_hull_meV_per_atom": 0, "magnetic_order": "none"}, "notes_on_the_results": {"notes": ["By Löwdin's projections in the DFT code, Ir's d orbitals hold 8.64 electrons, and dxy + dx²−y² − (dxz + dyz)/2 − dz² is +0.02, with z along the axis of Vzz. These counts move charge from anions to cations, so they compare only between sites with like neighbours, and to about 0.03 electron. A positive imbalance makes Vzz more positive, but uneven p orbitals, which aren't counted, often outweigh it.", "The gradient at Ir is less sure than the known error says.", "At Sr, Zn1 and Zn2, a coarser mesh of k-points may change the gradient by up to a quarter, or by 0.04 × 10²¹ V/m² where it is small.", "Where the asymmetry is near 1, Vzz's sign and axis say little."]}, "run_times": {"this_property": ["r²SCAN single point with electric field gradients (24 atoms, 500 k-points): 2.0 min on 4 vCPUs (Intel Xeon).", "r²SCAN single point with electric field gradients on a coarser k-mesh as a check (24 atoms, 256 k-points): 92 s on 4 vCPUs (Intel Xeon).", "r²SCAN single point (24 atoms, 256 k-points): 17 s on 16 vCPUs (AMD EPYC).", "Together these used 19 vCPU-minutes."]}}